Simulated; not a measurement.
{"material": "amorphous Si₀.₈Zr₀.₂O₂ on monolayer MoS₂", "family": "amorphous insulators on monolayer channels", "design": {"channel": "MoS2", "host": "Si", "guest": "Zr", "share": 0.2, "nitrogen": 0}, "what": "one periodic stack of amorphous Si₀.₈Zr₀.₂O₂ and monolayer MoS₂, with two interfaces", "formula": "Mo12Zr8H8O84S24Si32", "method": "A stack is periodic, with one perfect trigonal prismatic sheet of 12 formula units between the two faces of a film of the insulator. The film was melted and quenched alone by the learned potential PET-MAD, with every mass set to 25 u, and four hydrogens on each face, which extra anions balance (two H₂O in an oxide). Restraints kept it within 21 Å, the anions apart, and each hydrogen on an anion near its face. That potential, with D3's dispersion, laid the sheet on the film and set the stack's height. Then r²SCAN+rVV10 relaxed its atoms for up to about eight steps at Γ, and r²SCAN at one other k-point lined up the sheet and the film's middle by the potentials at their atoms. The insulator's edges are medians over 6 cells of the glass alone, which PET-MAD quenched and r²SCAN relaxed. They are from PBE0 with 1/ε∞ of exact exchange, in one snapshot of PET-MAD's zero-point and 300 K vibrations. The sheet is cut from the 2H crystal, as r²SCAN+rVV10 relaxes that. Its edges are the free sheet's in HSE06, each moved as spin–orbit coupling moves r²SCAN's. The code is our DFT code, but for the crystal, the spin–orbit shifts and the glass's ε∞, which are VASP's.", "check_against_measurements": {"summary": "This method failed its check, against 20 barriers for holes by photoemission on MoS₂ and WS₂ of one or more layers. A change of insulator was 1.31 eV off (root mean square), where 0.5 was allowed and predicting no change gives 1.28. The values were 1.0 eV off, and the worst, one each of TiO₂ and ZnO, 2.5 eV. Three changes of channel on silica were 0.95 eV off, against 0.57. Six conduction edges by internal photoemission were from 0.4 eV too low to 1.4 eV too high. These figures are from before hydrogen was tethered to the anions in the melt. The channel's gap, which the barrier for electrons subtracts, is unchecked, as are the density, the permittivity and the bonds.", "properties": {}}, "caveats": ["The barriers rest on the dipoles of the film's faces, which the potential and the assumed amount of hydrogen set, and the standard errors leave that out. The potential feels no long-range field, and nothing keeps a film unpolarised. So a stack's barriers are for the film's middle, between faces whose own can differ by 2 eV. An insulator that is grown on a sheet may meet it quite differently, and its screening of the sheet's gap isn't included.", "A stack has a gap if r²SCAN gives it over 0.3 eV at its one k-point. The others are averaged in, and the mean is unsound if they are the majority.", "By our own rule, a cell is partly crystallised if its cations' strongest Bragg peak is over half a perfect crystal's. Glassy ones have 0.15 to 0.4 of it, and some lie between.", "The hybrid's gaps of these glasses can miss those of real films by about 2 eV either way. Silica's is 9.9 eV against a measured 8.9 (Afanas'ev and Stesmans, 2000).", "The quick quench leaves defects in some films, such as molecules of water, or silicon with under four anions."], "against_photoemission": "This very pair wasn't compared. In the check's SiO₂ on monolayer MoS₂, the insulator's conduction edge over the channel's valence edge is 1.41 eV above one group's measured value. In the check's SiO₂ on multilayer MoS₂, the insulator's conduction edge over the channel's valence edge is 0.97 eV above one group's measured value. This design may miss by another amount.", "this_stack": {"electron_barrier_ev": 2.077, "hole_barrier_ev": 4.816, "r2scan_gap_at_one_k_point_ev": 2.126}, "mean_of_all_stacks": {"electron_barrier_ev": 2.997, "hole_barrier_ev": 3.896, "percent_with_a_gap": 100.0}, "partly_crystallised": false, "strongest_bragg_peak_of_the_cations": 0.202, "closest_pair_across_without_hydrogen": {"atoms": "S–O", "angstrom": 3.01}, "hydrogens_on_no_anion": 0, "oxygens_with_two_or_more_hydrogens": 2, "silicons_with_under_four_anions": 0, "quench_ps": 13.8, "structure_from_learned_potential": {"lattice_angstrom": [[11.0, 0.0, 0.0], [-5.5, 9.526, 0.0], [0.0, 0.0, 26.135]], "sites_fractional": [["Mo", 0.167, 0.6611, 0.0627], ["S", 0.8329, 0.3263, 0.0037], ["S", 0.8345, 0.3287, 0.1224], ["Mo", 0.3345, 0.9952, 0.0628], ["S", 0.0005, 0.6609, 0.0028], ["S", 0.9994, 0.6611, 0.1216], ["Mo", 0.168, 0.1612, 0.0629], ["S", 0.8342, 0.8284, 0.0032], ["S", 0.835, 0.8284, 0.1223], ["Mo", 0.3337, 0.4934, 0.0635], ["S", 0.0012, 0.1609, 0.0034], ["S", 0.0013, 0.1615, 0.1223], ["Mo", 0.5015, 0.8292, 0.0634], ["S", 0.1685, 0.4946, 0.0036], ["S", 0.1662, 0.4944, 0.1222], ["Mo", 0.5007, 0.3278, 0.0632], ["S", 0.1685, 0.9955, 0.0032], ["S", 0.1677, 0.9945, 0.1222], ["Mo", 0.6694, 0.661, 0.0629], ["S", 0.3346, 0.328, 0.0036], ["S", 0.334, 0.3274, 0.1228], ["Mo", 0.8346, 0.9947, 0.063], ["S", 0.5018, 0.6619, 0.0052], ["S", 0.5028, 0.6616, 0.122], ["Mo", 0.6668, 0.161, 0.0634], ["S", 0.3349, 0.8285, 0.0035], ["S", 0.3337, 0.8284, 0.1219], ["Mo", 0.833, 0.494, 0.0625], ["S", 0.5012, 0.1618, 0.0036], ["S", 0.5, 0.1613, 0.1228], ["Mo", 0.0009, 0.8281, 0.0624], ["S", 0.6665, 0.4938, 0.0033], ["S", 0.6678, 0.4947, 0.1225], ["Mo", 0.0006, 0.3273, 0.0627], ["S", 0.6679, 0.9952, 0.0038], ["S", 0.6683, 0.995, 0.1229], ["Zr", 0.3106, 0.7113, 0.6731], ["Zr", 0.7449, 0.8273, 0.4553], ["O", 0.1675, 0.8129, 0.5569], ["Si", 0.0825, 0.4468, 0.6186], ["O", 0.8486, 0.5156, 0.8297], ["O", 0.4741, 0.9415, 0.3441], ["O", 0.9722, 0.7176, 0.3828], ["Zr", 0.3554, 0.0998, 0.4408], ["O", 0.9913, 0.3804, 0.5688], ["Si", 0.615, 0.4839, 0.579], ["O", 0.505, 0.8761, 0.6724], ["Si", 0.264, 0.9333, 0.5988], ["O", 0.1664, 0.3625, 0.8838], ["Si", 0.8322, 0.0033, 0.601], ["O", 0.8984, 0.4154, 0.7182], ["Si", 0.1465, 0.1429, 0.617], ["O", 0.5927, 0.7458, 0.5042], ["O", 0.5832, 0.3575, 0.7958], ["O", 0.8026, 0.0242, 0.8154], ["O", 0.4548, 0.4027, 0.7177], ["O", 0.2206, 0.1925, 0.3229], ["O", 0.3072, 0.6117, 0.4], ["O", 0.7806, 0.7977, 0.3771], ["Si", 0.7713, 0.7403, 0.6315], ["Si", 0.5758, 0.9698, 0.3917], ["O", 0.427, 0.5966, 0.8918], ["O", 0.5565, 0.0662, 0.4354], ["O", 0.067, 0.3399, 0.6632], ["O", 0.9649, 0.1743, 0.7447], ["O", 0.5641, 0.8308, 0.4169], ["O", 0.5383, 0.1635, 0.2828], ["Si", 0.0268, 0.5729, 0.7104], ["O", 0.2554, 0.5334, 0.6019], ["O", 0.7039, 0.3224, 0.8819], ["O", 0.7259, 0.3363, 0.3533], ["Zr", 0.6236, 0.1748, 0.5804], ["O", 0.1871, 0.0233, 0.3969], ["O", 0.656, 0.5366, 0.5206], ["Si", 0.901, 0.7819, 0.3442], ["Si", 0.1776, 0.0309, 0.3358], ["O", 0.2481, 0.6712, 0.3062], ["O", 0.9973, 0.1131, 0.5916], ["O", 0.7565, 0.0629, 0.563], ["O", 0.6306, 0.7281, 0.6553], ["Si", 0.8702, 0.3946, 0.8603], ["Si", 0.6395, 0.8627, 0.6846], ["O", 0.0563, 0.6615, 0.4724], ["Si", 0.3322, 0.452, 0.5745], ["O", 0.7302, 0.2539, 0.5124], ["Si", 0.8812, 0.1434, 0.4074], ["O", 0.1807, 0.6281, 0.7331], ["O", 0.7168, 0.5828, 0.7373], ["O", 0.7915, 0.5119, 0.4421], ["O", 0.2701, 0.3332, 0.4142], ["O", 0.49, 0.517, 0.5923], ["O", 0.5489, 0.3167, 0.4592], ["Zr", 0.9017, 0.2271, 0.517], ["O", 0.1435, 0.7089, 0.2204], ["O", 0.5462, 0.4075, 0.3156], ["O", 0.273, 0.9836, 0.305], ["O", 0.2044, 0.4199, 0.3295], ["O", 0.2163, 0.3644, 0.7486], ["O", 0.4444, 0.5346, 0.7993], ["O", 0.8886, 0.4973, 0.2473], ["O", 0.7804, 0.9959, 0.6592], ["O", 0.334, 0.4544, 0.5091], ["Zr", 0.6987, 0.2757, 0.4266], ["Si", 0.5986, 0.4175, 0.738], ["O", 0.8956, 0.2923, 0.8225], ["O", 0.2876, 0.9115, 0.4677], ["O", 0.1928, 0.0315, 0.6039], ["Si", 0.6796, 0.4314, 0.8453], ["O", 0.7394, 0.0733, 0.3726], ["Zr", 0.4135, 0.6581, 0.4655], ["Si", 0.3055, 0.5877, 0.3394], ["Si", 0.7506, 0.277, 0.7008], ["O", 0.6158, 0.5204, 0.8714], ["Si", 0.5699, 0.2775, 0.3284], ["Si", 0.2377, 0.2985, 0.4754], ["O", 0.7246, 0.1609, 0.7447], ["O", 0.0165, 0.9246, 0.3182], ["O", 0.2585, 0.8553, 0.6508], ["O", 0.4259, 0.0248, 0.5779], ["Si", 0.2831, 0.7288, 0.2473], ["Si", 0.636, 0.4846, 0.4634], ["O", 0.0837, 0.2606, 0.4895], ["O", 0.9909, 0.4537, 0.9026], ["O", 0.7934, 0.6634, 0.3047], ["O", 0.4647, 0.6322, 0.3194], ["Si", 0.18, 0.2836, 0.3603], ["O", 0.3458, 0.6428, 0.2167], ["Zr", 0.6104, 0.5955, 0.3436], ["O", 0.8491, 0.0409, 0.4574], ["O", 0.7474, 0.5902, 0.6136], ["O", 0.8868, 0.8011, 0.6765], ["Si", 0.5383, 0.6038, 0.8495], ["O", 0.2959, 0.6995, 0.5076], ["O", 0.8163, 0.8529, 0.5847], ["Si", 0.7528, 0.868, 0.7942], ["O", 0.2814, 0.1863, 0.4912], ["Si", 0.9363, 0.6733, 0.4423], ["O", 0.5773, 0.3259, 0.5861], ["O", 0.6309, 0.3203, 0.7018], ["O", 0.7442, 0.2263, 0.6428], ["O", 0.8891, 0.2807, 0.4355], ["O", 0.4676, 0.1887, 0.3751], ["O", 0.1402, 0.1572, 0.6785], ["O", 0.0684, 0.5722, 0.6469], ["O", 0.8752, 0.8331, 0.7767], ["Si", 0.38, 0.4841, 0.7423], ["Si", 0.0984, 0.2593, 0.7091], ["Si", 0.2013, 0.7736, 0.5015], ["O", 0.404, 0.8955, 0.2481], ["O", 0.25, 0.2918, 0.5905], ["O", 0.987, 0.6853, 0.7312], ["Si", 0.8445, 0.1645, 0.7824], ["O", 0.5839, 0.569, 0.4259], ["Si", 0.4247, 0.9992, 0.295], ["O", 0.015, 0.1812, 0.3739], ["O", 0.3951, 0.6038, 0.705], ["O", 0.6601, 0.763, 0.8393], ["O", 0.6581, 0.8495, 0.7447], ["Si", 0.867, 0.7264, 0.7321], ["O", 0.8862, 0.7702, 0.4706], ["H", 0.8799, 0.4172, 0.2655], ["H", 0.0525, 0.6283, 0.2309], ["H", 0.4217, 0.6397, 0.2338], ["H", 0.8495, 0.5389, 0.2701], ["H", 0.0595, 0.4202, 0.898], ["H", 0.1569, 0.3397, 0.8479], ["H", 0.2603, 0.4441, 0.8874], ["H", 0.4608, 0.6283, 0.9262]]}, "structure_after_r2scan": {"lattice_angstrom": [[11.0, 0.0, 0.0], [-5.5, 9.526, 0.0], [0.0, 0.0, 26.135]], "sites_fractional": [["Mo", 0.1559, 0.6377, 0.0639], ["S", 0.8218, 0.3029, 0.0043], ["S", 0.8229, 0.3048, 0.1238], ["Mo", 0.3228, 0.9717, 0.0638], ["S", 0.9896, 0.638, 0.0039], ["S", 0.9881, 0.6367, 0.123], ["Mo", 0.1561, 0.1378, 0.0641], ["S", 0.8232, 0.8047, 0.0042], ["S", 0.8239, 0.8048, 0.124], ["Mo", 0.3219, 0.4703, 0.0648], ["S", 0.9892, 0.1374, 0.0042], ["S", 0.9894, 0.1379, 0.1238], ["Mo", 0.4898, 0.8059, 0.0644], ["S", 0.157, 0.4711, 0.0045], ["S", 0.1542, 0.4704, 0.1238], ["Mo", 0.4895, 0.3048, 0.0642], ["S", 0.1562, 0.9716, 0.0041], ["S", 0.1561, 0.9709, 0.1238], ["Mo", 0.6581, 0.6378, 0.0642], ["S", 0.3228, 0.305, 0.0045], ["S", 0.3224, 0.3038, 0.1243], ["Mo", 0.8227, 0.971, 0.0641], ["S", 0.49, 0.6381, 0.0061], ["S", 0.4914, 0.6383, 0.1237], ["Mo", 0.6559, 0.1377, 0.0643], ["S", 0.3232, 0.8048, 0.0042], ["S", 0.3224, 0.8054, 0.1232], ["Mo", 0.8226, 0.4706, 0.0635], ["S", 0.4898, 0.1386, 0.0043], ["S", 0.4891, 0.1378, 0.124], ["Mo", 0.9897, 0.8045, 0.0639], ["S", 0.6559, 0.4708, 0.0041], ["S", 0.6572, 0.4709, 0.1239], ["Mo", 0.9891, 0.3042, 0.0638], ["S", 0.6561, 0.9714, 0.0044], ["S", 0.6566, 0.9718, 0.1242], ["Zr", 0.3163, 0.716, 0.6722], ["Zr", 0.7452, 0.831, 0.456], ["O", 0.1712, 0.8395, 0.5485], ["Si", 0.0885, 0.4525, 0.6188], ["O", 0.8488, 0.5171, 0.8295], ["O", 0.4831, 0.9521, 0.3435], ["O", 0.9665, 0.7241, 0.3795], ["Zr", 0.3655, 0.1072, 0.4392], ["O", 0.001, 0.3838, 0.5685], ["Si", 0.6194, 0.4878, 0.5777], ["O", 0.5093, 0.8825, 0.6732], ["Si", 0.2698, 0.9426, 0.5943], ["O", 0.1666, 0.3674, 0.8796], ["Si", 0.836, 0.0062, 0.6019], ["O", 0.9025, 0.4191, 0.7185], ["Si", 0.1521, 0.1503, 0.6179], ["O", 0.5923, 0.7465, 0.5045], ["O", 0.5853, 0.3594, 0.7948], ["O", 0.8039, 0.0268, 0.8144], ["O", 0.4576, 0.4062, 0.7169], ["O", 0.2296, 0.2003, 0.3241], ["O", 0.3043, 0.6182, 0.402], ["O", 0.7812, 0.8106, 0.3774], ["Si", 0.7741, 0.7434, 0.6312], ["Si", 0.5844, 0.984, 0.3912], ["O", 0.4284, 0.6002, 0.8911], ["O", 0.5688, 0.0901, 0.4317], ["O", 0.0736, 0.3466, 0.6636], ["O", 0.9677, 0.1797, 0.7446], ["O", 0.5659, 0.8458, 0.4202], ["O", 0.5327, 0.1676, 0.2826], ["Si", 0.0296, 0.5768, 0.7097], ["O", 0.262, 0.5413, 0.6027], ["O", 0.7032, 0.3218, 0.8808], ["O", 0.7145, 0.3286, 0.3559], ["Zr", 0.6316, 0.18, 0.5796], ["O", 0.1847, 0.0254, 0.4002], ["O", 0.6577, 0.5384, 0.5191], ["Si", 0.9006, 0.7979, 0.3426], ["Si", 0.1833, 0.038, 0.3385], ["O", 0.2419, 0.6764, 0.3089], ["O", 0.0013, 0.1168, 0.5924], ["O", 0.761, 0.065, 0.5632], ["O", 0.6328, 0.7324, 0.6541], ["Si", 0.87, 0.396, 0.8606], ["Si", 0.6423, 0.8654, 0.685], ["O", 0.067, 0.6769, 0.4669], ["Si", 0.337, 0.459, 0.5746], ["O", 0.7433, 0.26, 0.5126], ["Si", 0.8915, 0.1469, 0.4085], ["O", 0.1849, 0.6345, 0.7314], ["O", 0.7191, 0.5862, 0.7366], ["O", 0.8015, 0.5224, 0.4423], ["O", 0.2788, 0.3426, 0.4153], ["O", 0.4944, 0.5199, 0.592], ["O", 0.5613, 0.3245, 0.4547], ["Zr", 0.9133, 0.2275, 0.5183], ["O", 0.1356, 0.7199, 0.2248], ["O", 0.5533, 0.4185, 0.3171], ["O", 0.2695, 0.9793, 0.3075], ["O", 0.2067, 0.4261, 0.3317], ["O", 0.2208, 0.3707, 0.7491], ["O", 0.4513, 0.5425, 0.7982], ["O", 0.8779, 0.5164, 0.2503], ["O", 0.784, 0.999, 0.6599], ["O", 0.3368, 0.4622, 0.5095], ["Zr", 0.7255, 0.2944, 0.4295], ["Si", 0.6011, 0.4204, 0.7375], ["O", 0.896, 0.2956, 0.8218], ["O", 0.3127, 0.9138, 0.4613], ["O", 0.2041, 0.0432, 0.6055], ["Si", 0.6798, 0.4318, 0.8451], ["O", 0.7506, 0.0806, 0.3737], ["Zr", 0.4124, 0.6707, 0.4665], ["Si", 0.3035, 0.595, 0.3409], ["Si", 0.7548, 0.2815, 0.7006], ["O", 0.6156, 0.5205, 0.8708], ["Si", 0.5619, 0.2787, 0.3291], ["Si", 0.249, 0.3048, 0.4763], ["O", 0.7266, 0.1632, 0.7437], ["O", 0.0208, 0.941, 0.3193], ["O", 0.2606, 0.8502, 0.6426], ["O", 0.4328, 0.0328, 0.5744], ["Si", 0.274, 0.7312, 0.249], ["Si", 0.6422, 0.4915, 0.4613], ["O", 0.0925, 0.2542, 0.4917], ["O", 0.99, 0.4539, 0.9029], ["O", 0.7919, 0.6857, 0.3016], ["O", 0.4644, 0.6445, 0.3226], ["Si", 0.1886, 0.2907, 0.3612], ["O", 0.326, 0.6355, 0.2194], ["Zr", 0.6115, 0.6067, 0.342], ["O", 0.8537, 0.0448, 0.4588], ["O", 0.7518, 0.5946, 0.6123], ["O", 0.8884, 0.804, 0.6766], ["Si", 0.5409, 0.6069, 0.8499], ["O", 0.2919, 0.7015, 0.5118], ["O", 0.8208, 0.857, 0.5847], ["Si", 0.7557, 0.8702, 0.7945], ["O", 0.3027, 0.1999, 0.4919], ["Si", 0.9421, 0.6862, 0.4397], ["O", 0.584, 0.3302, 0.5846], ["O", 0.6358, 0.3259, 0.7005], ["O", 0.7513, 0.2322, 0.6423], ["O", 0.9088, 0.2887, 0.4368], ["O", 0.4433, 0.1886, 0.3707], ["O", 0.1439, 0.1627, 0.6793], ["O", 0.0671, 0.5738, 0.6462], ["O", 0.8792, 0.8371, 0.7766], ["Si", 0.3848, 0.4892, 0.742], ["Si", 0.1026, 0.2653, 0.71], ["Si", 0.2104, 0.786, 0.4973], ["O", 0.4019, 0.8955, 0.2491], ["O", 0.2523, 0.2991, 0.5908], ["O", 0.9902, 0.6892, 0.7306], ["Si", 0.8461, 0.1679, 0.7823], ["O", 0.594, 0.5799, 0.4247], ["Si", 0.4233, 0.0022, 0.2949], ["O", 0.0252, 0.1829, 0.3757], ["O", 0.3987, 0.6069, 0.7036], ["O", 0.665, 0.7653, 0.8396], ["O", 0.6602, 0.8482, 0.7447], ["Si", 0.8695, 0.7295, 0.7323], ["O", 0.8905, 0.7788, 0.47], ["H", 0.8717, 0.4527, 0.2768], ["H", 0.0421, 0.641, 0.2338], ["H", 0.4249, 0.6731, 0.2143], ["H", 0.838, 0.5698, 0.2653], ["H", 0.0603, 0.423, 0.8975], ["H", 0.1592, 0.3524, 0.8431], ["H", 0.2605, 0.4476, 0.885], ["H", 0.4566, 0.6234, 0.9268]]}, "definitions": "The barrier for holes is the channel's valence edge less the insulator's, and that for electrons is the insulator's conduction edge less the channel's. By our own rule, the glass's valence edge passes over one filled level for every 20 anions, which in oxides usually puts it 0.2 to 0.7 eV under the highest, and with nitrogen can put it further. Its conduction edge passes over up to as many empty levels that are spread over fewer than ten atoms.", "run_times": ["r²SCAN and HSE06 on the channel in our DFT code, 2 runs (3 to 12 atoms): 8 to 30 s each on 16 vCPUs (AMD EPYC, Intel Xeon).", "melt, quench and vibrations of the glass with PET-MAD, 6 runs (105 atoms): 2,096 to 2,919 s each on 4 vCPUs (AMD EPYC).", "r²SCAN relaxation of the glass in our DFT code, 6 runs (105 atoms): 147 to 298 s each on 16 vCPUs (AMD EPYC, Intel Xeon).", "levels of the glass in our DFT code, once with HSE06 and twice with dielectric-dependent PBE0, 6 runs (105 atoms): 172 to 448 s each on 16 vCPUs (AMD EPYC, Intel Xeon).", "melt and quench of the film with PET-MAD, 16 runs (132 atoms): 1,744 to 2,681 s each on 4 vCPUs (AMD EPYC).", "relaxation of the sheet on the film with PET-MAD and D3, 16 runs (168 atoms): 246 to 754 s each on 4 vCPUs (AMD EPYC, Intel Xeon).", "r²SCAN+rVV10 relaxation of the stack in our DFT code, 16 runs (168 atoms): 66 to 124 s each on 16 vCPUs (AMD EPYC, Intel Xeon)."]}